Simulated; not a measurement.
{"material": "amorphous Ge₄₀Sb₁₇Te₃₁Se₁₂", "family": "selector and phase-change alloys", "design": {"base": "Ge", "second": "Sb", "second_percent": 17, "third": "Se", "third_percent": 12, "fourth": "Te", "fourth_percent": 31}, "nominal_atomic_percent": {"Ge": 40.0, "Sb": 17.0, "Se": 12.0, "Te": 31.0}, "method": "One cell of this glass, which learned potentials quenched from the melt and DFT then relaxed. One cell's values scatter about the glass's. The melts were cooled under a load, which was chosen to bring six trial glasses near their measured densities. So fast a quench leaves more disorder than a real glass has, and the composition may really crystallise or unmix. VASP then calculated the cells in r²SCAN+rVV10 at one k-point, without spin. A cell counts as relaxed if no force is over 0.15 eV/Å. A learned potential proposes how the ions follow a strain or a field, and directions in which it slides are pinned. That can leave one cell's modulus a fifth too high. The moduli are Voigt's averages, an upper bound. Neighbours are counted within 0.4 Å of the sum of their covalent radii but not across four-membered rings, and their means are over the atoms. The mean bond length averages each kind of bond's median. The formation energy is from the elements' crystals and molecules, whose runs had their own cutoff and k-meshes, with no correction. The electrons' responses are plain r²SCAN's. The spectrum is of independent electrons on a finer mesh, with the empty bands raised by HSE06's shift. Tauc's line is fitted where α is 100,000 to 400,000 per cm. The index is at 1550 nm, from that spectrum alone. The index leaves out the defects' absorption, below the Tauc gap or under 0.25 eV in r²SCAN. A nearly gapless cell's index can be a fifth from the others'.", "check_against_measurements": {"summary": "Against measurements on chalcogenide films and glasses, this method's mean error, and its root-mean-square error in a change, were: density 3% low and 4% (32 cases, and 1 with no value); Young's modulus 14% low and 20% (32 cases); index 7% high and 11% (18 cases); dielectric constant κ 4% high and 24% (8 cases, and 2 with no value); Tauc gap 22% low and 29% (27 cases). Over amorphous materials of all sorts, they were 1% high and 2% for 50 bond lengths, and 1% high and 13% for 53 coordination numbers. Between like materials the Tauc gap did no better than predicting no change. There were too few cases to judge dielectric constant κ. No formation energy or thermal conductivity was compared.", "properties": {"density": {"bar": "met", "least_change_taken_as_resolved": "10%"}, "Young's modulus": {"bar": "missed, with an error in a change of 20%, against a bar of 13% and 44% for predicting no change", "least_change_taken_as_resolved": "22%"}, "refractive index": {"bar": "missed, with an error in a change of 11%, against a bar of 3.5% and 22% for predicting no change", "least_change_taken_as_resolved": "13%"}, "mean bond length": {"bar": "missed, with an error in a change of 2.7% among films, against a bar of 2% and 22% for predicting no change", "least_change_taken_as_resolved": "4%"}, "mean coordination number": {"bar": "missed, with an error in a change of 13% (15% among films), against a bar of 10% and 69% for predicting no change", "least_change_taken_as_resolved": "17%"}}, "failed": {"Tauc gap, between like materials": "an error in a change of 29%, against a bar of 9% and 24% for predicting no change"}}, "atoms_in_the_cell": {"Ge": 41, "Sb": 18, "Se": 12, "Te": 32}, "density_g_per_cm3": 5.337, "youngs_modulus_gpa": 26.535, "mean_coordination": 2.99, "mean_bond_length_angstrom": 2.654, "formation_energy_ev_per_atom": 0.033, "bulk_modulus_gpa": 19.699, "shear_modulus_gpa": 10.402, "failures": [], "structure_from_the_learned_potential": {"cubic_cell_side_angstrom": 14.603, "positions_angstrom": {"Ge": [[7.842, 1.438, 13.389], [0.059, 11.425, 7.852], [12.482, 7.091, 6.608], [13.821, 7.832, 0.391], [0.04, 1.425, 1.974], [3.933, 2.526, 6.727], [14.338, 13.068, 13.585], [5.063, 0.412, 5.915], [6.591, 14.264, 7.743], [13.183, 4.565, 8.473], [8.84, 0.137, 4.637], [2.54, 1.15, 8.344], [9.084, 7.629, 11.735], [6.56, 0.919, 4.021], [5.56, 6.253, 13.787], [11.582, 4.008, 12.599], [9.08, 1.216, 11.186], [4.853, 10.781, 7.57], [13.09, 13.101, 5.214], [5.873, 8.614, 13.102], [2.539, 11.328, 10.978], [12.021, 9.884, 3.777], [0.171, 7.941, 6.039], [5.207, 8.733, 6.07], [11.556, 0.259, 8.012], [1.804, 9.029, 11.89], [10.842, 0.928, 3.446], [13.885, 0.87, 13.061], [12.282, 2.396, 9.29], [0.892, 13.176, 6.249], [6.574, 5.845, 9.26], [10.925, 6.765, 2.858], [11.306, 12.229, 3.695], [8.906, 5.734, 0.376], [12.925, 10.386, 11.418], [1.382, 5.728, 5.84], [2.329, 8.815, 14.267], [7.054, 0.054, 10.167], [9.737, 11.769, 11.811], [14.142, 2.118, 10.962], [7.563, 3.251, 6.963]], "Sb": [[11.291, 13.708, 1.45], [5.15, 9.273, 10.557], [12.968, 3.41, 1.27], [5.916, 8.555, 2.692], [8.939, 0.96, 7.174], [3.033, 14.263, 1.79], [14.496, 4.191, 4.285], [3.689, 12.671, 5.866], [1.887, 1.294, 3.899], [10.115, 3.593, 10.374], [5.361, 12.599, 13.192], [11.58, 1.734, 14.039], [10.686, 3.512, 3.018], [6.404, 12.871, 1.256], [7.437, 11.71, 7.56], [3.906, 5.13, 5.161], [3.29, 5.074, 13.038], [5.608, 0.98, 1.537]], "Se": [[0.65, 9.817, 0.944], [0.36, 0.592, 7.511], [8.15, 9.154, 13.501], [7.455, 8.236, 9.796], [4.52, 9.741, 0.168], [11.193, 5.929, 13.942], [5.649, 2.993, 8.423], [11.509, 8.909, 1.629], [9.092, 12.337, 4.652], [7.146, 7.898, 4.926], [12.143, 6.713, 8.948], [12.531, 0.885, 5.177]], "Te": [[0.031, 12.238, 10.42], [13.997, 8.071, 11.883], [2.497, 12.552, 13.362], [14.025, 4.566, 11.866], [8.633, 13.629, 14.21], [7.601, 5.181, 12.577], [5.907, 5.899, 1.746], [12.127, 11.509, 13.62], [2.135, 2.165, 10.698], [6.994, 3.457, 4.448], [8.616, 5.516, 7.527], [10.532, 8.323, 5.344], [13.641, 6.612, 3.096], [3.64, 13.463, 8.954], [5.396, 0.683, 12.138], [7.22, 11.955, 10.439], [12.117, 11.713, 7.294], [8.739, 3.09, 1.048], [3.16, 6.986, 10.861], [2.749, 3.717, 2.748], [1.967, 6.377, 0.531], [1.163, 4.889, 8.261], [4.532, 6.751, 7.653], [12.12, 4.533, 5.994], [1.149, 9.075, 8.181], [3.45, 8.266, 4.085], [14.218, 13.409, 1.723], [3.664, 11.854, 3.101], [1.361, 1.901, 14.333], [10.793, 9.877, 10.073], [14.562, 10.01, 4.448], [10.987, 14.066, 10.727]]}}, "structure_relaxed_by_dft": {"cubic_cell_side_angstrom": 14.696, "positions_angstrom": {"Ge": [[7.947, 1.411, 13.426], [0.073, 11.712, 7.647], [12.622, 7.238, 6.822], [14.042, 7.942, 0.373], [14.694, 1.4, 1.996], [3.885, 2.453, 6.722], [14.48, 13.08, 13.677], [5.065, 0.284, 5.992], [6.823, 14.353, 7.679], [13.334, 4.66, 8.776], [8.754, 0.226, 4.519], [2.495, 1.097, 8.357], [9.086, 7.481, 11.788], [6.438, 0.963, 4.028], [5.531, 6.212, 13.779], [11.6, 3.952, 12.66], [9.204, 1.15, 11.221], [5.265, 10.767, 7.48], [12.967, 13.213, 5.264], [5.944, 8.596, 13.208], [2.615, 11.597, 10.895], [11.973, 10.01, 3.879], [0.209, 8.044, 6.131], [5.412, 8.687, 5.993], [11.548, 0.289, 7.988], [1.875, 9.265, 11.904], [10.859, 1.014, 3.5], [13.993, 0.82, 13.201], [12.461, 2.367, 9.31], [0.868, 13.557, 5.78], [6.352, 5.884, 9.331], [10.969, 6.894, 3.148], [11.191, 12.356, 3.757], [8.898, 5.68, 0.35], [13.078, 10.448, 11.531], [1.365, 5.767, 5.951], [2.45, 9.03, 14.297], [7.28, 14.628, 10.124], [9.994, 11.947, 11.9], [14.242, 2.041, 11.08], [7.457, 3.31, 6.983]], "Sb": [[11.333, 13.856, 1.512], [5.27, 9.424, 10.706], [13.024, 3.471, 1.35], [6.107, 8.496, 2.664], [8.999, 1.094, 7.07], [3.025, 14.231, 1.911], [14.459, 4.196, 4.49], [3.726, 12.605, 6.084], [1.866, 1.223, 3.955], [10.233, 3.514, 10.376], [5.436, 12.576, 13.16], [11.703, 1.74, 14.206], [10.696, 3.623, 3.095], [6.423, 12.941, 1.16], [7.768, 11.849, 7.448], [3.889, 5.065, 5.16], [3.158, 5.167, 13.01], [5.503, 0.946, 1.528]], "Se": [[0.789, 9.87, 1.042], [0.324, 0.52, 7.57], [8.249, 8.983, 13.598], [7.422, 8.197, 9.874], [4.688, 9.787, 0.214], [11.218, 5.85, 14.053], [5.565, 3.017, 8.453], [11.437, 8.963, 1.791], [8.844, 12.503, 4.365], [7.224, 7.542, 4.852], [12.29, 6.841, 9.167], [12.428, 0.929, 5.342]], "Te": [[0.023, 12.332, 10.413], [14.207, 8.15, 12.06], [2.611, 12.667, 13.37], [14.052, 4.549, 11.875], [8.735, 13.713, 14.323], [7.599, 5.107, 12.613], [5.814, 5.879, 1.642], [12.247, 11.531, 13.774], [2.142, 2.118, 10.726], [6.896, 3.538, 4.44], [8.476, 5.551, 7.713], [10.64, 8.497, 5.622], [13.712, 6.597, 3.188], [3.736, 13.571, 9.048], [5.557, 0.553, 12.076], [7.579, 11.965, 10.336], [12.083, 11.968, 7.425], [8.777, 3.053, 1.115], [3.249, 7.184, 10.913], [2.639, 3.771, 2.816], [2.014, 6.573, 0.464], [1.225, 4.937, 8.407], [4.419, 6.923, 7.658], [12.168, 4.703, 6.243], [1.158, 9.341, 8.196], [3.61, 8.256, 4.03], [14.252, 13.436, 1.728], [3.785, 11.864, 3.236], [1.396, 1.874, 14.486], [10.917, 9.948, 10.25], [14.519, 10.114, 4.528], [11.21, 14.208, 10.877]]}}, "run_times": ["melt and quench on a learned NEP in LAMMPS, and an anneal on PET-MAD-S 1.6, 6 runs (97 to 103 atoms): 1,015 to 1,558 s each on 4 vCPUs (AMD EPYC).", "r²SCAN+rVV10 relaxation in VASP, 6 runs (97 to 103 atoms): 724 to 2,018 s each on 16 vCPUs (AMD EPYC, Intel Xeon).", "r²SCAN response to a field in VASP, 4 runs (97 to 103 atoms): 2,667 to 3,986 s each on 16 vCPUs (AMD EPYC).", "r²SCAN+rVV10 force constants in VASP, 4 runs (97 to 103 atoms): 405 to 701 s each on 16 vCPUs (AMD EPYC, Intel Xeon).", "r²SCAN+rVV10 elastic constants in VASP, 6 runs (97 to 103 atoms): 815 to 1,511 s each on 16 vCPUs (AMD EPYC, Intel Xeon).", "HSE06 levels in VASP, 4 runs (97 to 103 atoms): 213 to 233 s each on 16 vCPUs (AMD EPYC, Intel Xeon).", "r²SCAN optical spectrum in VASP, 4 runs (97 to 103 atoms): 467 to 685 s each on 16 vCPUs (AMD EPYC)."]}